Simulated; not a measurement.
{"material": "amorphous SiO₂/largely crystalline HfO₂ with an oxide layer of 50% Be and 50% Tm", "family": "dipole layers between amorphous silica and largely crystalline hafnia", "design": {"dopant": "Be", "codopant": "Tm", "share": 50}, "added_cations_1e14_per_cm2": {"Be": 3.63, "Tm": 3.63}, "method": "Learned potentials made this structure. NEP89 quenched the two films, and PET-MAD relaxed them, and then, with every mass set to 25 u, melted the middle of the stack at 5000 K, held it at 3200 K for 4.5 ps, cooled it to 1400 K in 9 ps and then to 100 K, and relaxed it. r²SCAN in our DFT code at 500 eV (PAW, Γ point, dipole correction) then relaxed it for up to 12 steps, towards 0.12 eV/Å. Atoms tagged 0 stayed where the potentials put them, and those tagged 2 moved as one body. The undoped stacks' and crystalline oxides' values were calculated beforehand in our DFT code, with the same PAW files. A threshold shift is the vacuum step of a blank, which is the same stack with a layer of HfO₂, less this stack's. The learned potential is poor for open 4f shells, so it melted Lu in place of Tm, and only the DFT relaxation tells the two apart. There Tm is trivalent, with its 4f electrons held in the core, so their levels are left out of the gap.", "check_against_measurements": "This method missed its check: for six elements, differences between mean shifts were 0.32 V off, where 0.25 was allowed and predicting no change gives 0.44. That supports a large change's direction, and not its size. The other quantities are unchecked. No measured shift was compared for Be. No measured shift was compared for Tm.", "limits": "There is no silicon channel, gate metal or fixed charge, and the layer was put at the interface by hand. The potentials have no explicit long-range electrostatics. PET-MAD's energies favour large dipoles more than r²SCAN's do, so it probably exaggerates differences between layers. The slab's free faces can set its gap. The melt's height is fixed by an assumed volume for each oxide, which the added thickness mostly repeats.", "note": "This is one small glass. Its step scatters from glass to glass by 0.6 to 1.2 V, depending on the layer, so only the mean of many is a prediction. A state's shares are as our DFT code divides it among the atoms, and another division would give other shares.", "caution": "Some of these results are doubtful; see the notes after them.", "zero_of_the_shifts": "The blank only adds HfO₂ to HfO₂, which should shift nothing, yet its vacuum step lies 0.26 ± 0.05 V from that of the stack with no layer, for an unknown cause. So the zero of these shifts is unsure by about that much, and those from the blank were mostly more negative than the measured ones. This layer's mean shift is negative from the blank and positive from the stack with no layer, so the calculation doesn't show which way it moves a threshold.", "threshold_shift_of_all_cells_V": {"mean": -0.06, "standard_error": 0.083, "cells": 127, "mean_from_the_stack_with_no_layer": 0.203}, "r2SCAN": {"vacuum_step_hafnia_less_silica_eV": -0.93, "slab_gap_eV": 4.594, "highest_filled_state_shares": {"O": 0.95, "Si": 0.0, "Hf": 0.05, "Tm": 0.0, "Be": 0.0}, "lowest_empty_state_shares": {"O": 0.4, "Si": 0.0, "Hf": 0.6, "Tm": 0.0, "Be": 0.0}, "threshold_shift_V": -0.086, "largest_force_left_eV_per_angstrom": 0.1, "dopants": {"Be": {"effective_coordination_number": 3.05, "oxygen_bond_angstrom": 1.546, "share_of_its_oxygens_on_Si": 0.55, "share_of_its_oxygens_on_Hf": 0.36}, "Tm": {"effective_coordination_number": 5.58, "oxygen_bond_angstrom": 2.226, "share_of_its_oxygens_on_Si": 0.67, "share_of_its_oxygens_on_Hf": 0.48}}, "Si_O_Si_bridges": 40, "oxygens_on_one_Si": 16, "O_O_bonds": 0}, "structure_from_the_learned_potentials": {"cell_angstrom": [10.5, 10.5, 28.0], "elements": "O Si O O O Si Si Si Si O O Si O O O O Si O O O O O O Si O Si O O O O O Si O O O O Si O O Si O O Si O Si Si O O O Si Si Si Si O Si Si O Si O O O Si Si O O O O O O O O O O Hf O O O Hf Hf Hf O O O Hf O O O O Hf Hf Hf Hf O Hf Hf O O O O O Hf Hf O O O Hf Hf Hf O O O O O O O Hf O O O O O O O Hf O O Hf Hf Hf O O Hf O O O O Hf O O O O O O Hf O O O O O Tm Tm O Be O Tm Be Tm Be O O O Be", "tags": "100111011111110000011000110101110111101010111000010100011101000001110001222211122121211111112122112221212221222211121112211212122111221122112212111111111111111111", "positions_angstrom": [[6.735, 7.322, 10.963], [4.524, 10.298, 5.812], [1.972, 4.996, 6.358], [3.442, 0.346, 9.604], [9.599, 3.864, 11.069], [3.784, 1.619, 10.598], [3.104, 3.962, 6.929], [8.848, 2.951, 12.203], [5.891, 8.642, 11.125], [0.185, 8.001, 10.817], [9.023, 3.439, 15.5], [2.305, 6.306, 12.621], [3.621, 1.015, 12.068], [7.939, 3.777, 13.211], [4.598, 0.019, 7.45], [3.506, 0.895, 5.149], [0.924, 6.164, 6.824], [7.426, 4.479, 6.206], [9.435, 8.549, 8.522], [2.791, 2.937, 10.382], [9.396, 10.18, 12.227], [1.912, 10.171, 6.754], [0.801, 6.593, 8.393], [9.848, 1.529, 6.157], [9.159, 7.734, 15.17], [7.919, 7.005, 14.394], [3.828, 8.836, 5.588], [6.374, 2.922, 15.257], [4.62, 3.964, 6.261], [3.888, 3.7, 17.329], [4.703, 4.794, 10.56], [10.227, 7.41, 9.425], [3.237, 8.404, 8.107], [5.198, 8.933, 9.697], [2.177, 5.012, 15.872], [0.837, 5.882, 13.275], [9.792, 0.668, 13.524], [7.57, 10.186, 7.406], [7.515, 5.519, 14.907], [2.565, 8.672, 6.632], [7.94, 1.764, 11.607], [9.697, 3.078, 6.563], [7.609, 3.899, 14.817], [2.41, 5.539, 11.131], [3.184, 4.502, 10.09], [2.15, 1.126, 6.032], [9.974, 0.565, 7.47], [9.91, 5.659, 6.44], [6.497, 2.114, 6.793], [5.822, 3.822, 9.949], [7.138, 0.727, 6.222], [8.206, 0.228, 11.224], [8.919, 4.444, 6.911], [8.658, 4.427, 8.53], [4.135, 9.626, 8.735], [8.648, 4.708, 10.069], [2.178, 7.952, 12.59], [3.122, 6.238, 15.389], [6.092, 4.233, 8.408], [3.454, 5.97, 13.774], [2.488, 2.455, 6.928], [8.942, 10.105, 8.288], [6.124, 3.7, 6.864], [1.508, 7.546, 6.15], [8.492, 1.073, 5.377], [7.201, 4.308, 10.663], [8.742, 0.245, 9.728], [9.019, 6.317, 10.148], [3.309, 4.565, 8.394], [6.03, 0.002, 5.276], [0.724, 1.404, 5.3], [5.291, 2.285, 10.192], [3.806, 2.751, 21.033], [5.557, 3.868, 21.314], [0.31, 5.278, 20.832], [5.55, 5.239, 22.783], [2.346, 7.67, 15.459], [7.361, 0.229, 18.756], [7.311, 5.584, 18.761], [7.309, 1.285, 22.424], [7.307, 0.028, 20.842], [5.554, 4.152, 19.193], [2.056, 10.488, 22.796], [5.701, 2.823, 17.494], [7.304, 8.002, 21.025], [5.612, 9.318, 19.125], [2.015, 4.179, 19.105], [0.218, 1.751, 17.288], [1.875, 8.263, 17.338], [3.959, 0.22, 18.687], [0.35, 5.606, 18.712], [1.926, 3.02, 17.218], [3.795, 5.279, 20.832], [9.068, 2.903, 17.612], [9.06, 3.866, 21.317], [9.053, 5.241, 22.784], [4.773, 1.033, 16.75], [5.608, 1.444, 19.06], [9.062, 10.489, 22.794], [5.557, 10.489, 22.797], [5.554, 9.119, 21.324], [3.832, 5.338, 18.633], [3.804, 0.027, 20.84], [2.059, 9.457, 19.142], [0.309, 2.752, 21.035], [3.8, 6.53, 22.418], [2.057, 3.869, 21.321], [0.344, 0.329, 18.705], [0.308, 0.029, 20.836], [0.303, 8.003, 21.028], [5.56, 2.432, 22.844], [2.049, 7.682, 22.847], [9.113, 4.177, 19.214], [2.727, 0.129, 15.213], [7.458, 1.596, 17.208], [3.808, 1.282, 22.424], [0.254, 9.502, 17.176], [0.26, 6.984, 17.198], [9.001, 9.36, 19.081], [2.06, 2.431, 22.851], [5.555, 7.679, 22.846], [4.306, 6.424, 16.565], [5.026, 9.892, 14.656], [7.302, 6.532, 22.413], [8.579, 0.561, 14.527], [7.3, 5.278, 20.828], [5.607, 8.018, 17.421], [9.055, 9.12, 21.32], [0.309, 1.28, 22.424], [7.308, 4.148, 17.389], [6.876, 9.905, 11.458], [9.067, 8.087, 17.346], [7.311, 2.752, 21.03], [9.05, 7.681, 22.845], [9.068, 6.679, 18.937], [0.211, 4.255, 17.184], [2.053, 9.12, 21.321], [3.802, 8.002, 21.034], [1.537, 2.518, 15.221], [2.266, 6.698, 18.632], [2.054, 5.24, 22.794], [9.058, 2.432, 22.851], [9.057, 1.398, 19.096], [0.303, 6.533, 22.418], [4.908, 8.648, 12.423], [3.854, 9.23, 17.173], [0.72, 0.042, 13.919], [2.344, 1.415, 18.457], [8.575, 6.97, 12.845], [0.443, 4.287, 14.815], [0.028, 8.037, 12.973], [5.445, 6.661, 18.888], [4.052, 10.391, 15.883], [7.323, 6.975, 17.211], [6.729, 0.617, 15.422], [8.06, 6.913, 11.412], [3.177, 9.86, 13.241], [5.578, 8.709, 13.835], [10.066, 2.232, 13.03], [6.594, 7.886, 14.499], [7.159, 9.513, 17.028], [1.564, 0.995, 14.929]]}, "structure_after_r2SCAN": {"cell_angstrom": [10.5, 10.5, 28.0], "elements": "O Si O O O Si Si Si Si O O Si O O O O Si O O O O O O Si O Si O O O O O Si O O O O Si O O Si O O Si O Si Si O O O Si Si Si Si O Si Si O Si O O O Si Si O O O O O O O O O O Hf O O O Hf Hf Hf O O O Hf O O O O Hf Hf Hf Hf O Hf Hf O O O O O Hf Hf O O O Hf Hf Hf O O O O O O O Hf O O O O O O O Hf O O Hf Hf Hf O O Hf O O O O Hf O O O O O O Hf O O O O O Tm Tm O Be O Tm Be Tm Be O O O Be", "tags": "100111011111110000011000110101110111101010111000010100011101000001110001222211122121211111112122112221212221222211121112211212122111221122112212111111111111111111", "positions_angstrom": [[6.925, 7.37, 10.747], [4.524, 10.298, 5.812], [1.972, 4.996, 6.358], [3.441, 0.353, 9.587], [9.843, 3.793, 10.806], [3.916, 1.587, 10.583], [3.104, 3.962, 6.929], [9.29, 2.961, 12.081], [6.103, 8.679, 11.061], [0.319, 8.06, 10.71], [9.676, 3.622, 15.245], [2.639, 6.432, 12.389], [3.891, 0.961, 12.045], [8.558, 3.985, 13.039], [4.598, 0.019, 7.45], [3.506, 0.895, 5.149], [0.924, 6.164, 6.824], [7.426, 4.479, 6.206], [9.435, 8.549, 8.522], [2.922, 2.91, 10.405], [9.796, 10.234, 12.141], [1.912, 10.171, 6.754], [0.801, 6.593, 8.393], [9.848, 1.529, 6.157], [9.702, 7.91, 14.881], [8.348, 7.196, 14.295], [3.828, 8.836, 5.588], [7.009, 3.087, 15.033], [4.62, 3.964, 6.261], [4.643, 3.912, 17.017], [4.816, 4.732, 10.57], [10.274, 7.424, 9.389], [3.237, 8.404, 8.107], [5.27, 9.046, 9.722], [2.859, 5.239, 15.626], [1.21, 6.062, 13.144], [10.382, 0.757, 13.349], [7.57, 10.186, 7.406], [8.01, 5.687, 14.736], [2.565, 8.672, 6.632], [8.249, 1.763, 11.745], [9.697, 3.078, 6.563], [8.228, 4.087, 14.646], [2.548, 5.6, 10.958], [3.306, 4.464, 10.055], [2.15, 1.126, 6.032], [9.974, 0.565, 7.47], [9.91, 5.659, 6.44], [6.497, 2.114, 6.793], [5.943, 3.778, 9.952], [7.138, 0.727, 6.222], [8.481, 0.241, 11.265], [8.919, 4.444, 6.911], [8.658, 4.427, 8.53], [4.135, 9.626, 8.735], [8.752, 4.697, 10.051], [2.495, 8.057, 12.296], [3.801, 6.41, 15.04], [6.092, 4.233, 8.408], [3.89, 6.055, 13.403], [2.488, 2.455, 6.928], [8.942, 10.105, 8.288], [6.124, 3.7, 6.864], [1.508, 7.546, 6.15], [8.492, 1.073, 5.377], [7.328, 4.258, 10.671], [8.812, 0.296, 9.715], [9.154, 6.299, 10.149], [3.309, 4.565, 8.394], [6.03, 0.002, 5.276], [0.724, 1.404, 5.3], [5.422, 2.232, 10.145], [4.594, 2.966, 20.705], [6.344, 4.083, 20.986], [1.097, 5.493, 20.505], [6.338, 5.454, 22.455], [3.139, 7.922, 15.048], [8.105, 0.409, 18.446], [8.082, 5.788, 18.445], [8.097, 1.5, 22.096], [8.095, 0.243, 20.514], [6.32, 4.372, 18.883], [2.843, 10.704, 22.468], [6.435, 3.028, 17.251], [8.092, 8.217, 20.697], [6.393, 9.518, 18.801], [2.777, 4.399, 18.77], [0.978, 1.938, 16.968], [2.64, 8.516, 16.973], [4.726, 0.399, 18.393], [1.137, 5.82, 18.368], [2.699, 3.209, 16.928], [4.582, 5.494, 20.505], [9.81, 3.071, 17.338], [9.848, 4.082, 20.989], [9.841, 5.456, 22.456], [5.447, 1.239, 16.503], [6.361, 1.644, 18.788], [9.85, 10.704, 22.466], [6.345, 10.704, 22.469], [6.342, 9.334, 20.996], [4.592, 5.567, 18.292], [4.591, 0.242, 20.512], [2.824, 9.654, 18.796], [1.097, 2.967, 20.707], [4.588, 6.745, 22.09], [2.845, 4.084, 20.993], [1.117, 0.534, 18.387], [1.096, 0.244, 20.508], [1.09, 8.218, 20.7], [6.348, 2.647, 22.516], [2.837, 7.897, 22.52], [9.876, 4.385, 18.896], [3.222, 0.231, 15.25], [8.17, 1.794, 16.935], [4.596, 1.497, 22.096], [0.986, 9.702, 16.861], [1.032, 7.196, 16.823], [9.764, 9.558, 18.772], [2.847, 2.646, 22.523], [6.342, 7.894, 22.518], [5.03, 6.599, 16.156], [5.57, 10.154, 14.418], [8.089, 6.747, 22.085], [9.272, 0.712, 14.457], [8.087, 5.493, 20.501], [6.383, 8.202, 16.998], [9.842, 9.335, 20.992], [1.096, 1.495, 22.096], [8.055, 4.341, 17.089], [7.179, 9.863, 11.516], [9.845, 8.289, 17.077], [8.098, 2.968, 20.702], [9.838, 7.896, 22.517], [9.87, 6.883, 18.625], [0.939, 4.423, 16.886], [2.84, 9.335, 20.993], [4.59, 8.217, 20.706], [2.25, 2.706, 14.924], [3.034, 6.924, 18.258], [2.841, 5.455, 22.467], [9.846, 2.647, 22.523], [9.826, 1.586, 18.789], [1.09, 6.748, 22.09], [5.255, 8.587, 12.441], [4.638, 9.383, 16.889], [1.328, 0.16, 13.713], [3.095, 1.626, 18.198], [8.782, 7.216, 12.695], [1.09, 4.452, 14.611], [0.345, 8.149, 12.813], [6.196, 6.856, 18.485], [4.681, 10.604, 15.675], [8.125, 7.166, 16.921], [7.333, 0.825, 15.17], [8.222, 7.002, 11.31], [3.526, 9.791, 13.259], [6.056, 8.882, 13.745], [10.604, 2.273, 12.752], [7.015, 8.079, 14.594], [7.894, 9.72, 16.713], [2.168, 1.17, 14.773]]}, "notes_on_the_results": {"known_limit": "Where our DFT code holds a lanthanide's 4f shell in the core, it uses pslibrary's PAW files with an added f projector. That projector was set by agreement with VASP, so a repeat in VASP isn't wholly independent. "}, "run_times": ["melt and quench of 2 cells with the learned potential PET-MAD, 64 runs (162 atoms): 2,083 to 5,245 s each on 4 vCPUs (AMD EPYC, Intel Xeon).", "r²SCAN relaxation in our DFT code, 128 runs (162 atoms): 116 to 1,040 s each on 16 vCPUs (AMD EPYC, Intel Xeon).", "HSE06 single point in our DFT code, 4 runs (162 atoms): 441 to 1,067 s each on 16 vCPUs (AMD EPYC, Intel Xeon)."]}